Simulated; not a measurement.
{"material": "amorphous SiO₂/largely crystalline HfO₂ with an oxide layer of 50% Ge and 50% Y", "family": "dipole layers between amorphous silica and largely crystalline hafnia", "design": {"dopant": "Y", "codopant": "Ge", "share": 50}, "added_cations_1e14_per_cm2": {"Ge": 3.63, "Y": 3.63}, "method": "Learned potentials made this structure. NEP89 quenched the two films, and PET-MAD relaxed them, and then, with every mass set to 25 u, melted the middle of the stack at 5000 K, held it at 3200 K for 4.5 ps, cooled it to 1400 K in 9 ps and then to 100 K, and relaxed it. r²SCAN at 500 eV (PAW, Γ point, dipole correction) then relaxed it for up to 12 steps, towards 0.12 eV/Å. Atoms tagged 0 stayed where the potentials put them, and those tagged 2 moved as one body. The undoped stacks' and crystalline oxides' values were calculated beforehand in the DFT code, with the same PAW files. A threshold shift is the vacuum step of a blank, which is the same stack with a layer of HfO₂, less this stack's.", "check_against_measurements": "This method missed its check: for six elements, differences between mean shifts were 0.32 V off, where 0.25 was allowed and predicting no change gives 0.44. That supports a large change's direction, and not its size. The other quantities are unchecked. No measured shift was compared for Ge. Measured with Y alone, in other stacks: −0.14 V for 0.1 nm of its oxide, and −0.22 V for 0.7 nm (Zheng et al., IEEE Transactions on Electron Devices, 2022).", "limits": "There is no silicon channel, gate metal or fixed charge, and the layer was put at the interface by hand. The potentials have no explicit long-range electrostatics. PET-MAD's energies favour large dipoles more than r²SCAN's do, so it probably exaggerates differences between layers. The slab's free faces can set its gap. The melt's height is fixed by an assumed volume for each oxide, which the added thickness mostly repeats.", "note": "This is one small glass. Its step scatters from glass to glass by 0.6 to 1.2 V, depending on the layer, so only the mean of many is a prediction. A state's shares are as the DFT code divides it among the atoms, and another division would give other shares.", "zero_of_the_shifts": "The blank only adds HfO₂ to HfO₂, which should shift nothing, yet its vacuum step lies 0.26 ± 0.05 V from that of the stack with no layer, for an unknown cause. So the zero of these shifts is unsure by about that much, and those from the blank were mostly more negative than the measured ones. This layer's mean shift is negative from the blank and positive from the stack with no layer, so the calculation doesn't show which way it moves a threshold.", "threshold_shift_of_all_cells_V": {"mean": -0.162, "standard_error": 0.073, "cells": 127, "mean_from_the_stack_with_no_layer": 0.098}, "r2SCAN": {"vacuum_step_hafnia_less_silica_eV": -1.994, "slab_gap_eV": 3.84, "highest_filled_state_shares": {"Si": 0.04, "O": 0.95, "Hf": 0.0, "Ge": 0.0, "Y": 0.01}, "lowest_empty_state_shares": {"Si": 0.0, "O": 0.53, "Hf": 0.27, "Ge": 0.18, "Y": 0.01}, "threshold_shift_V": 0.077, "largest_force_left_eV_per_angstrom": 0.076, "dopants": {"Ge": {"effective_coordination_number": 4.17, "oxygen_bond_angstrom": 1.779, "share_of_its_oxygens_on_Si": 0.13, "share_of_its_oxygens_on_Hf": 0.67}, "Y": {"effective_coordination_number": 5.25, "oxygen_bond_angstrom": 2.249, "share_of_its_oxygens_on_Si": 0.47, "share_of_its_oxygens_on_Hf": 0.58}}, "Si_O_Si_bridges": 43, "oxygens_on_one_Si": 10, "O_O_bonds": 0}, "structure_from_the_learned_potentials": {"cell_angstrom": [10.5, 10.5, 29.0], "elements": "Si Si O O Si O Si O O O O O Si O O O Si O O O O Si O O Si O O O O O Si O O O O O O Si O O Si O O O Si O O O O O O Si O Si O O O Si O Si Si O Si Si Si Si Si O Si O Si O O O O Hf O Hf O O Hf O O Hf Hf Hf O Hf Hf O Hf O O O O O O O O Hf Hf O O O Hf Hf O Hf O O O O O Hf O O Hf Hf O O O Hf O O O O O Hf O O O Hf Hf O O O O Hf Hf Hf O O O O O Ge O Y O O Y O Ge Ge Y O O O O Y O O O O O Ge", "tags": "1110110010101001010011110011100110001110111001110010000001111010000001102221222211111211211112222121222122122211211222111121112111222122112121211111111111111111111111", "positions_angstrom": [[1.496, 7.971, 11.376], [10.464, 5.07, 10.998], [9.357, 7.762, 9.906], [8.092, 8.083, 7.658], [0.258, 2.951, 8.963], [0.23, 8.947, 11.783], [3.524, 4.917, 7.683], [3.116, 3.634, 6.739], [2.088, 8.599, 9.977], [4.098, 6.416, 5.192], [4.266, 2.787, 11.235], [0.769, 2.7, 5.762], [7.709, 7.522, 13.769], [2.774, 8.664, 6.162], [2.64, 6.227, 7.324], [7.754, 1.524, 9.522], [5.498, 5.743, 5.824], [0.438, 4.466, 9.547], [1.29, 6.825, 5.236], [4.812, 10.078, 5.756], [4.69, 8.511, 10.105], [4.681, 4.164, 10.453], [4.478, 6.347, 18.026], [3.576, 0.278, 10.702], [6.309, 0.128, 5.95], [5.06, 5.32, 7.33], [8.885, 3.4, 14.297], [4.336, 5.158, 11.729], [3.639, 4.547, 9.269], [6.863, 2.955, 7.393], [2.055, 2.389, 6.719], [5.154, 1.818, 9.151], [0.848, 0.394, 15.75], [10.346, 6.828, 7.577], [1.585, 2.335, 8.277], [8.13, 5.674, 8.671], [7.662, 5.9, 14.339], [7.712, 0.919, 11.028], [6.13, 0.873, 11.444], [6.619, 6.899, 5.768], [10.212, 2.306, 11.815], [0.022, 1.973, 10.248], [6.666, 6.632, 10.861], [3.594, 10.123, 8.191], [2.75, 7.057, 5.931], [8.822, 5.117, 11.033], [6.275, 8.152, 13.561], [8.324, 9.922, 11.119], [6.418, 1.572, 5.191], [9.166, 7.465, 5.336], [8.615, 1.916, 11.949], [3.431, 10.082, 6.584], [10.021, 4.987, 5.825], [7.791, 7.989, 6.05], [2.642, 0.963, 6.221], [6.151, 4.342, 5.216], [6.517, 0.387, 7.535], [4.542, 4.629, 13.306], [0.868, 6.416, 11.291], [3.487, 9.443, 9.688], [4.771, 1.358, 10.67], [9.66, 3.036, 7.746], [7.441, 5.438, 10.172], [9.029, 7.041, 8.497], [10.364, 6.546, 5.966], [6.956, 3.012, 5.76], [6.589, 1.735, 8.42], [8.534, 3.008, 5.364], [9.867, 3.431, 6.171], [0.214, 3.849, 12.065], [9.204, 8.585, 11.298], [7.341, 9.453, 5.497], [5.96, 7.446, 23.803], [8.352, 9.195, 21.796], [3.152, 0.445, 23.751], [10.126, 1.94, 14.826], [5.63, 2.196, 21.992], [9.769, 0.442, 22.281], [5.959, 0.446, 23.804], [3.102, 9.196, 21.794], [0.937, 1.232, 17.745], [3.365, 3.791, 13.998], [9.622, 3.85, 20.204], [0.089, 4.31, 18.326], [5.799, 7.976, 18.628], [7.103, 9.195, 23.381], [6.481, 7.426, 16.881], [3.225, 2.103, 19.666], [4.518, 7.446, 22.277], [7.009, 3.913, 16.144], [9.119, 9.166, 19.281], [1.547, 5.668, 18.812], [9.514, 7.314, 20.174], [5.63, 5.695, 21.991], [3.102, 2.197, 21.794], [0.71, 0.442, 23.807], [3.102, 5.699, 21.794], [2.6, 6.254, 16.082], [8.4, 3.946, 23.755], [8.512, 2.236, 19.623], [1.855, 5.693, 23.382], [5.959, 3.947, 23.805], [0.38, 9.194, 21.994], [3.847, 9.186, 15.538], [7.104, 5.695, 23.382], [1.855, 2.193, 23.381], [6.705, 6.717, 19.882], [7.104, 2.194, 23.382], [0.71, 3.944, 23.809], [3.15, 3.945, 23.75], [4.157, 7.616, 20.159], [9.5, 7.954, 17.516], [8.351, 2.196, 21.797], [3.031, 9.392, 19.605], [4.424, 9.447, 18.027], [3.151, 7.446, 23.753], [9.767, 7.443, 22.282], [4.518, 3.946, 22.277], [4.325, 0.507, 20.175], [6.804, 2.571, 18.663], [8.579, 5.219, 18.513], [3.406, 5.755, 19.512], [0.379, 5.693, 21.995], [1.834, 8.344, 18.474], [5.793, 1.031, 16.546], [9.696, 2.439, 17.981], [0.379, 2.194, 21.997], [1.178, 7.062, 17.021], [1.615, 2.979, 18.806], [1.758, 0.501, 19.542], [0.711, 7.443, 23.806], [1.856, 9.192, 23.381], [9.767, 3.943, 22.282], [9.367, 0.521, 20.176], [8.4, 7.446, 23.756], [8.401, 0.444, 23.754], [5.966, 3.762, 13.416], [9.729, 9.454, 16.005], [4.519, 0.447, 22.279], [3.043, 2.875, 15.703], [5.63, 9.196, 21.991], [3.467, 1.08, 15.011], [8.351, 5.697, 21.797], [7.283, 9.317, 18.911], [6.282, 4.234, 10.093], [6.045, 2.71, 17.091], [10.004, 10.316, 17.844], [8.326, 6.336, 16.544], [4.73, 6.066, 13.956], [4.468, 3.475, 16.979], [2.17, 9.716, 14.228], [3.11, 1.254, 17.505], [4.235, 0.135, 16.538], [7.35, 4.138, 14.388], [4.529, 7.064, 15.822], [8.837, 0.562, 15.186], [1.072, 2.856, 16.153], [0.432, 1.485, 13.047], [0.852, 8.376, 15.431], [5.008, 7.449, 11.922], [8.533, 8.105, 15.038], [4.113, 3.924, 20.07], [10.393, 5.462, 16.708], [8.656, 7.634, 12.474], [2.625, 8.195, 12.538], [8.258, 6.061, 19.989]]}, "structure_after_r2SCAN": {"cell_angstrom": [10.5, 10.5, 29.0], "elements": "Si Si O O Si O Si O O O O O Si O O O Si O O O O Si O O Si O O O O O Si O O O O O O Si O O Si O O O Si O O O O O O Si O Si O O O Si O Si Si O Si Si Si Si Si O Si O Si O O O O Hf O Hf O O Hf O O Hf Hf Hf O Hf Hf O Hf O O O O O O O O Hf Hf O O O Hf Hf O Hf O O O O O Hf O O Hf Hf O O O Hf O O O O O Hf O O O Hf Hf O O O O Hf Hf Hf O O O O O Ge O Y O O Y O Ge Ge Y O O O O Y O O O O O Ge", "tags": "1110110010101001010011110011100110001110111001110010000001111010000001102221222211111211211112222121222122122211211222111121112111222122112121211111111111111111111111", "positions_angstrom": [[1.469, 7.991, 11.388], [10.455, 5.069, 11.008], [9.357, 7.771, 9.902], [8.092, 8.083, 7.658], [0.261, 2.96, 8.943], [0.204, 8.986, 11.759], [3.524, 4.917, 7.683], [3.116, 3.634, 6.739], [2.086, 8.604, 9.99], [4.098, 6.416, 5.192], [4.246, 2.81, 11.228], [0.769, 2.7, 5.762], [7.561, 7.721, 13.68], [2.774, 8.664, 6.162], [2.64, 6.227, 7.324], [7.749, 1.562, 9.529], [5.498, 5.743, 5.824], [0.437, 4.461, 9.562], [1.29, 6.825, 5.236], [4.812, 10.078, 5.756], [4.696, 8.53, 10.016], [4.666, 4.184, 10.448], [4.077, 6.743, 17.937], [3.576, 0.286, 10.7], [6.309, 0.128, 5.95], [5.06, 5.32, 7.33], [8.713, 3.677, 14.177], [4.27, 5.229, 11.668], [3.626, 4.539, 9.258], [6.863, 2.955, 7.393], [2.055, 2.389, 6.719], [5.154, 1.825, 9.149], [0.541, 0.67, 15.7], [10.346, 6.828, 7.577], [1.585, 2.335, 8.277], [8.13, 5.674, 8.671], [7.456, 6.142, 14.317], [7.695, 0.95, 11.028], [6.121, 0.914, 11.454], [6.619, 6.899, 5.768], [10.231, 2.276, 11.741], [0.012, 1.941, 10.193], [6.669, 6.651, 10.868], [3.594, 10.123, 8.191], [2.75, 7.057, 5.931], [8.819, 5.126, 11.039], [6.158, 8.364, 13.359], [8.315, 9.96, 11.078], [6.418, 1.572, 5.191], [9.166, 7.465, 5.336], [8.632, 1.928, 11.952], [3.431, 10.082, 6.584], [10.021, 4.987, 5.825], [7.791, 7.989, 6.05], [2.642, 0.963, 6.221], [6.151, 4.342, 5.216], [6.517, 0.387, 7.535], [4.407, 4.776, 13.266], [0.848, 6.426, 11.308], [3.474, 9.46, 9.675], [4.761, 1.382, 10.667], [9.66, 3.036, 7.746], [7.435, 5.454, 10.175], [9.029, 7.041, 8.497], [10.364, 6.546, 5.966], [6.956, 3.012, 5.76], [6.589, 1.735, 8.42], [8.534, 3.008, 5.364], [9.867, 3.431, 6.171], [0.212, 3.814, 12.051], [9.18, 8.62, 11.269], [7.341, 9.453, 5.497], [5.543, 7.884, 23.72], [7.936, 9.632, 21.713], [2.736, 0.883, 23.668], [9.911, 2.164, 14.612], [5.214, 2.633, 21.909], [9.353, 0.88, 22.198], [5.543, 0.884, 23.721], [2.686, 9.634, 21.711], [0.572, 1.62, 17.616], [3.162, 3.994, 13.888], [9.267, 4.262, 20.14], [-0.266, 4.726, 18.311], [5.406, 8.376, 18.499], [6.687, 9.632, 23.298], [6.09, 7.767, 16.776], [2.857, 2.53, 19.557], [4.101, 7.883, 22.194], [6.793, 4.146, 16.085], [8.741, 9.586, 19.172], [1.169, 6.109, 18.776], [9.112, 7.745, 20.096], [5.214, 6.132, 21.908], [2.685, 2.634, 21.711], [0.294, 0.88, 23.724], [2.685, 6.136, 21.712], [2.245, 6.511, 15.992], [7.984, 4.384, 23.672], [8.146, 2.648, 19.539], [1.439, 6.13, 23.299], [5.543, 4.384, 23.722], [-0.036, 9.632, 21.911], [3.524, 9.475, 15.447], [6.688, 6.132, 23.299], [1.439, 2.631, 23.299], [6.296, 7.156, 19.805], [6.688, 2.632, 23.299], [0.293, 4.381, 23.727], [2.734, 4.383, 23.667], [3.763, 8.052, 20.07], [9.166, 8.328, 17.456], [7.935, 2.634, 21.714], [2.635, 9.816, 19.504], [4.042, 9.85, 17.951], [2.735, 7.884, 23.67], [9.351, 7.881, 22.199], [4.102, 4.384, 22.194], [3.927, 0.932, 20.088], [6.436, 2.877, 18.573], [8.174, 5.612, 18.476], [3.029, 6.186, 19.444], [-0.037, 6.131, 21.912], [1.477, 8.764, 18.339], [5.457, 1.327, 16.423], [9.371, 2.853, 17.944], [-0.037, 2.631, 21.914], [0.851, 7.402, 16.914], [1.318, 3.421, 18.586], [1.377, 0.948, 19.44], [0.295, 7.881, 23.724], [1.44, 9.63, 23.298], [9.351, 4.381, 22.2], [8.966, 0.935, 20.092], [7.984, 7.883, 23.673], [7.985, 0.882, 23.671], [5.812, 3.907, 13.4], [9.418, 9.783, 15.926], [4.103, 0.884, 22.196], [2.726, 3.175, 15.61], [5.214, 9.634, 21.908], [3.111, 1.371, 14.908], [7.935, 6.135, 21.714], [6.92, 9.691, 18.759], [6.271, 4.252, 10.109], [5.73, 2.992, 16.975], [9.6, 10.739, 17.739], [7.963, 6.7, 16.508], [4.604, 6.213, 13.919], [4.182, 3.81, 16.851], [1.859, 10.009, 14.077], [2.766, 1.62, 17.385], [3.877, 0.459, 16.417], [7.178, 4.378, 14.355], [4.164, 7.33, 15.689], [8.572, 0.858, 15.02], [0.737, 3.134, 15.94], [0.43, 1.444, 12.977], [0.531, 8.687, 15.327], [4.944, 7.499, 11.828], [8.257, 8.391, 14.975], [3.723, 4.355, 20.001], [10.034, 5.828, 16.672], [8.621, 7.717, 12.472], [2.561, 8.266, 12.563], [7.85, 6.503, 19.914]]}, "run_times": ["melt and quench of 2 cells with the learned potential PET-MAD, 64 runs (166 atoms): 2,985 to 5,822 s each on 4 vCPUs (AMD EPYC, Intel Xeon).", "r²SCAN relaxation, 128 runs (166 atoms): 103 to 894 s each on 16 vCPUs (AMD EPYC, Intel Xeon).", "HSE06 single point, 4 runs (166 atoms): 470 to 863 s each on 16 vCPUs (AMD EPYC, Intel Xeon)."]}